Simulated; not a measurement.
{"formula": "Na2SO3", "space_group": "P-3", "property": "relaxed structure and ground state", "method": {"name": "r²SCAN", "program": "dft", "in_general": "The crystal is relaxed with density functional theory in a plane-wave PAW code, using r²SCAN, a meta-GGA functional, with spin. DFT starts from a learned potential's guess (PET-MAD or PET-OMat) where that lies near the starting structure, and from the starting structure too where the guess goes far. A few collinear magnetic orders are tried wherever a moment survives, and the relaxation keeps the starting symmetry unless such an order lowers it. All this is at 0 K, for perfectly ordered crystals, without zero-point energy, spin–orbit coupling, a Hubbard U or long-range dispersion forces."}, "values": {"volume_Å3_per_atom": 12.97, "density_g_per_cm3": 2.69, "formation_energy_eV_per_atom": -1.813, "cohesive_energy_eV_per_atom": 4.08, "band_gap_eV": 5.4, "least_direct_gap_eV": 5.67, "magnetic_order": "none"}, "structure": {"cell": {"a": 5.45, "c": 6.051}, "sites": [["Na", "1a", 0, 0, 0], ["Na", "1b", 0, 0, 0.5], ["Na", "2d", "1/3", "2/3", 0.1598], ["S", "2d", "1/3", "2/3", 0.664], ["O", "6g", 0.1213, 0.3809, 0.7669]], "relaxed_in": "r²SCAN", "starting_structure": "a calculated one from the Materials Project", "before_relaxation": {"space_group": "P-3", "cell": {"a": 5.523, "c": 6.199}, "sites": [["Na", "1a", 0, 0, 0], ["Na", "1b", 0, 0, 0.5], ["Na", "2d", "1/3", "2/3", 0.1659], ["S", "2d", "1/3", "2/3", 0.6649], ["O", "6g", 0.1208, 0.3823, 0.7652]]}}, "notes_on_the_results": {"notes": ["Relaxed Na₂SO₃: space group P-3, 12 atoms in the primitive cell, 12.97 Å³ per atom, 2.69 g/cm³", "Neighbours: Na1 has 6 O at 2.32 Å [NaO₆ octahedron, angles 87 to 93°]. Na2 has 6 O at 2.45 Å [NaO₆ octahedron, angles 81 to 99°]. Na3 has 6 O (3 at 2.40 and 3 at 2.76 Å) and 2 S at 3.00 and 3.05 Å [3 more O at 3.14 Å]. S has 3 O at 1.53 Å and 2 Na at 3.00 and 3.05 Å. O has 1 S at 1.53 Å and 4 Na (3 at 2.32 to 2.45 and 1 at 2.76 Å). The shortest Na–Na distance is 3.03 Å.", "Formation energy: −1.813 eV per atom, from bcc Na (space group Im-3m), orthorhombic S₈ (space group Fddd) and O₂ molecules.", "Cohesive energy: 4.08 eV per atom, from free atoms. The elements' own are Na 1.08, S 2.95, O 2.84. The calculated values leave out spin–orbit coupling, which hardly changes the cohesive energy of this crystal. That estimate has only the changes in the elements' own cohesive energies.", "Magnetism: no moments survive from a start with parallel spins.", "Band gap (r²SCAN): 5.40 eV, indirect, from A to a point near k = (0.33, 0.33, 0.13). The least direct gap is 5.67 eV, at a point near k = (0.29, 0.29, 0.17). Here k is in the reciprocal axes of the conventional cell."]}, "run_times": {"this_calculation": ["r²SCAN single point, 2 runs (12 atoms): 12 s (72 k-points, spin-polarised) and 15 s (294 k-points) on 4 vCPUs (Intel Xeon).", "r²SCAN relaxation (12 atoms, 72 k-points, 6 steps): 12 s on 4 vCPUs (Intel Xeon).", "r²SCAN single point with band energies, 3 runs (12 atoms, 72 k-points): from 7 s (bands at 89 k-points) to 12 s (bands at 40 k-points) on 4 vCPUs, summing to 28 s.", "Together these used 4.5 vCPU-minutes."]}}